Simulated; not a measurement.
{"formula": "FeNiGe", "space_group": "P2_1/m", "property": "band gap", "method": {"name": "HSE06, without phonons or spin–orbit coupling", "program": "dft", "known_error": "In our tests HSE06 closed several narrow gaps, of up to 0.3 eV, and an optical one of 0.75 eV. A zero can also be false where the real crystal has a lower symmetry."}, "notes": ["The remaining notes are on the crystal's structure and ground state.", "r²SCAN puts the magnetic metals Cr, Fe and Co too low in energy beside many of their compounds, so one that has been made can seem unstable, most of all where that element is among its competing phases.", "r²SCAN can give a metal moments that are too large, or that the real one lacks, and can choose the wrong order."], "caution": "The crystal's structure or ground state is in some doubt; see the notes after the results.", "structure": {"cell": {"a": 3.818, "b": 3.177, "c": 6.152, "beta": 99.67}, "sites": [["Fe", "2e", 0.2517, 0.25, 0.0071], ["Ni", "2e", 0.6666, 0.25, 0.661], ["Ge", "2e", 0.8295, 0.25, 0.3064]], "relaxed_in": "r²SCAN", "starting_structure": "a calculated one from the Alexandria database"}, "values": {"band_gap_eV": 0.0}, "ground_state": {"method": "r²SCAN", "program": "dft", "energy_above_hull_meV_per_atom": 65, "band_gap_eV": 0.0, "magnetic_order": "ferromagnetic"}, "notes_on_the_results": {"notes": ["Neither spin has a gap at the Fermi level in HSE06.", "The remaining notes are on the crystal's structure and ground state.", "Another structure of this formula, one from the Materials Project in space group P6_3/mmc, lies 13 meV per atom below the crystal."]}, "run_times": {"this_property": ["HSE06 single point with band energies (6 atoms, 216 k-points, bands at 12 k-points, spin-polarised): 58 s on 16 vCPUs (Intel Xeon).", "HSE06 single point (6 atoms, 216 k-points, spin-polarised): 41 s on 16 vCPUs (Intel Xeon).", "Together these used 26 vCPU-minutes."]}}